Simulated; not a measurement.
{"formula": "Sr2Ti2Sb2OF2", "space_group": "I4/mmm", "property": "magnetic ground state among collinear orders", "method": {"name": "r²SCAN", "program": "dft", "known_error": "On oxides and halides that come out as metals without a U in our tests, it told rightly whether a magnet has a net moment or is an antiferromagnet in 25 of 44, and gave moments to 32 of 38 that have no magnetic order."}, "notes": ["The moments are spins alone, and a site's is that within a sphere whose radius is about 0.4 of its atom's shortest bond.", "The values with spin–orbit coupling rest on a further run, with no atom moved and the spins started along c. All the others leave it out.", "Without a U, r²SCAN can turn an insulating oxide or halide with moments into a metal.", "r²SCAN can give a metal moments that are too large, or that the real one lacks, and can choose the wrong order."], "caution": "Some of these results are doubtful; see the notes after them.", "values": {"magnetic_order": "antiferromagnetic", "kind_of_order_is_decided_in_this_method": true, "net_moment_μB_per_formula_unit": 0.0, "site_moments_μB": {"Ti": [0.54, -0.54, 0.38, -0.38]}, "with_spin_orbit": {"sizes_of_spin_moments_μB": {"Ti": {"from": 0.38, "to": 0.55}}}, "without_it_on_the_same_k_points": {"sizes_of_spin_moments_μB": {"Ti": {"from": 0.38, "to": 0.54}}}, "list_of_orders": [{"order": "the ground state's order (spins opposed in half of the Ti–Ti pairs at 2.92 Å, half at 4.13 Å and half at 10.45 Å)", "energy_meV_per_magnetic_atom": -22}, {"order": "parallel spins", "energy_meV_per_magnetic_atom": 0}, {"order": "spins opposed in none of the Ti–Ti pairs at 2.92 Å, none at 4.13 Å and all at 10.45 Å", "energy_meV_per_magnetic_atom": 0.5}, {"order": "spins opposed in all of the Ti–Ti pairs at 2.92 Å, none at 4.13 Å and all at 10.45 Å (0.2 μB on Ti)", "energy_meV_per_magnetic_atom": 9.5}, {"order": "spins opposed in half of the Ti–Ti pairs at 2.92 Å, all at 4.13 Å and all at 10.45 Å (0.2 μB on Ti)", "energy_meV_per_magnetic_atom": 26}]}, "structure": {"cell": {"a": 4.118, "c": 20.982}, "sites": [["Sr", "4e", 0, 0, 0.1838], ["Ti", "4c", 0, 0.5, 0], ["Sb", "4e", 0, 0, 0.4042], ["O", "2a", 0, 0, 0], ["F", "4d", 0, 0.5, 0.25]], "relaxed_in": "r²SCAN", "starting_structure": "a calculated one from the Materials Project"}, "ground_state": {"method": "r²SCAN", "program": "dft", "energy_above_hull_meV_per_atom": 0}, "notes_on_the_results": {"notes": ["By their coarse meshes of k-points, the list's energies can be several meV off.", "Spins are opposed in half of the Ti–Ti pairs at 2.91 Å and in half at 4.12 Å. The spins form (101) layers 2.0 Å apart, two up and two down. The pairs that O bridges at over 140° are Ti–O–Ti at 4.12 Å (180°), half opposed.", "This is the lowest state found from ten collinear starts. The list's distances and energies, per Ti, are from rougher runs with fewer k-points, on the structure relaxed from parallel spins. With the two compared states relaxed and with the full k-points, this state lies 31 meV per Ti below parallel spins. The list leaves out further states, from +25 up.", "In its magnetic order, a distortion strains the crystal by up to 0.6% and shifts atoms by up to 0.05 Å, which is averaged out in the structure that is given. Before that averaging, half of Ti has 2 O at 2.03 and 2.06 Å and half has 2 O at 2.07 Å."]}}